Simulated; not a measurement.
{"formula": "HfCu4In", "space_group": "F-43m", "property": "orbital make-up of the electronic states", "method": {"name": "r²SCAN, with Löwdin's projections of the states", "program": "our DFT code", "known_error": "In our tests on 61 crystals, our DFT code and VASP agreed within 0.05 eV on a centre and 1 point on a share nine times in ten, but another choice of orbitals often changes a share by 10 to 60% of itself, and typically moves a centre by 0.1 eV, or by 0.3 for an early metal's d and 0.7 for a metal's p."}, "notes": ["Our DFT code projects the states on free atoms' orbitals, made orthogonal by Löwdin's method, and our own script averages over energy, so counts and shares are approximate.", "A shell's centre is the mean energy of the middle 80% of its filled states, over all its element's atoms, and its marks are the means around their 10% and 90% points. Its count includes its share of the bonds, so a formally empty shell has one too.", "Energies are from the Fermi level, and states are counted down to −12 eV, or −17 for Hf 5d, In 5s and In 5p. A shell may have gaps between its marks, so its centre is a mean and needn't be a level. Weight in a distant band can pull a mark far out, and the centre too.", "Densities of states are of both spins, and are converged to about 5%, except beside narrow peaks and in dips. Those at the Fermi level are averaged over about 0.1 eV, so beside a steep edge they take in its tail.", "The rest of the states lies in shells that aren't named, such as most elements' outer s, or in no orbital, as between the atoms. Most metals' empty p shells aren't projected on, so their neighbours' counts and shares take in part of that weight.", "These states are calculated without spin–orbit coupling, which would split Hf 5d and In 5p."], "values": {"filled_shells": {"Hf 5d": {"electrons_per_atom": 3.2, "centre_eV": -3.25, "lower_mark_eV": -6.5, "upper_mark_eV": -0.4}, "Cu 3d": {"electrons_per_atom": 9.7, "centre_eV": -3.88, "lower_mark_eV": -5.1, "upper_mark_eV": -2.7}, "In 5s": {"electrons_per_atom": 1.2, "centre_eV": -7.26, "lower_mark_eV": -9.5, "upper_mark_eV": -2.8}, "In 5p": {"electrons_per_atom": 2.9, "centre_eV": -3.92, "lower_mark_eV": -7.2, "upper_mark_eV": -1.2}}, "states_at_the_fermi_level_per_eV_per_atom": 0.5, "mean_states_per_eV_per_atom_in_ranges_from_the_fermi_level": {"−1.5 to 0 eV": 0.32, "−0.3 to 0 eV": 0.35, "0 to 0.3 eV": 0.7, "0 to 1.5 eV": 0.75}, "shares_at_the_fermi_level_percent": {"Hf 5d": 48, "Cu 3d": 16, "In 5p": 4, "In 5s": 1, "the rest": 31}, "states_at_the_fermi_level_per_eV_per_atom_of_its_element": {"Hf 5d": 1.46, "Cu 3d": 0.12, "In 5s": 0.026, "In 5p": 0.13}}, "structure": {"cell": {"a": 7.013}, "sites": [["Hf", "4a", 0, 0, 0], ["Cu", "16e", 0.6254, 0.6254, 0.6254], ["In", "4c", 0.25, 0.25, 0.25]], "relaxed_in": "r²SCAN", "starting_structure": "a calculated one from the Alexandria database"}, "ground_state": {"method": "r²SCAN", "program": "our DFT code", "energy_above_hull_meV_per_atom": 18, "magnetic_order": "none"}, "notes_on_the_results": {"notes": ["Within 1.5 eV of the Fermi level the density of states, per eV and atom and averaged over about 0.1 eV, is highest (1.12) at +1.15 eV. It stays above half of that from +0.53 to +1.43 eV. Within 1.5 eV of the Fermi level it is lowest (0.056) at −0.75 eV."]}, "run_times": {"this_property": ["Our DFT code, r²SCAN single point with density of states (6 atoms, 9×9×9 k-mesh, 16×16×16 k-mesh for the density of states): 34 s on 4 vCPUs (AMD EPYC)."]}}